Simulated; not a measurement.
{"formula": "MgZr2Ag", "space_group": "P4mm", "property": "orbital make-up of the electronic states", "method": {"name": "r²SCAN, with Löwdin's projections of the states", "program": "our DFT code", "known_error": "In our tests on 61 crystals, our DFT code and VASP agreed within 0.05 eV on a centre and 1 point on a share nine times in ten, but another choice of orbitals often changes a share by 10 to 60% of itself, and typically moves a centre by 0.1 eV, or by 0.3 for an early metal's d and 0.7 for a metal's p."}, "notes": ["Our DFT code projects the states on free atoms' orbitals, made orthogonal by Löwdin's method, and our own script averages over energy, so counts and shares are approximate.", "A shell's centre is the mean energy of the middle 80% of its filled states, over all its element's atoms, and its marks are the means around their 10% and 90% points. Its count includes its share of the bonds, so a formally empty shell has one too.", "Energies are from the Fermi level, and states are counted down to −12 eV, or −17 for Zr 4d. A shell may have gaps between its marks, so its centre is a mean and needn't be a level. Weight in a distant band can pull a mark far out, and the centre too.", "Densities of states are of both spins, and are converged to about 5%, except beside narrow peaks and in dips. Those at the Fermi level are averaged over about 0.1 eV, so beside a steep edge they take in its tail.", "The rest of the states lies in shells that aren't named, such as most elements' outer s, or in no orbital, as between the atoms. Most metals' empty p shells aren't projected on, so their neighbours' counts and shares take in part of that weight."], "structure": {"cell": {"a": 3.196, "c": 8.319}, "sites": [["Mg", "1a", 0, 0, 0], ["Zr", "1a", 0, 0, 0.4507], ["Zr", "1b", 0.5, 0.5, 0.7106], ["Ag", "1b", 0.5, 0.5, 0.2055]], "relaxed_in": "r²SCAN", "starting_structure": "a calculated one from the Alexandria database"}, "values": {"filled_shells": {"Zr 4d": {"electrons_per_atom": 3.1, "centre_eV": -1.54, "lower_mark_eV": -3.2, "upper_mark_eV": -0.6}, "Ag 4d": {"electrons_per_atom": 9.8, "centre_eV": -5.38, "lower_mark_eV": -5.9, "upper_mark_eV": -4.6}}, "states_at_the_fermi_level_per_eV_per_atom": 0.54, "mean_states_per_eV_per_atom_in_ranges_from_the_fermi_level": {"−1.5 to 0 eV": 0.75, "−0.3 to 0 eV": 0.46, "0 to 0.3 eV": 0.84, "0 to 1.5 eV": 0.86}, "shares_at_the_fermi_level_percent": {"Zr 4d": 66, "Ag 4d": 2, "the rest": 32}, "states_at_the_fermi_level_per_eV_per_atom_of_its_element": {"Zr 4d": 0.71, "Ag 4d": 0.033}}, "ground_state": {"method": "r²SCAN", "program": "our DFT code", "energy_above_hull_meV_per_atom": 8, "magnetic_order": "none"}, "notes_on_the_results": {"notes": ["Within 1.5 eV of the Fermi level the density of states, per eV and atom and averaged over about 0.1 eV, is highest (1.45) at −0.95 eV. It stays above half of that from −1.93 to −0.68 eV, which reaches beyond those 1.5 eV. Within 1.5 eV of the Fermi level it is lowest (0.40) at −0.45 eV."]}, "run_times": {"this_property": ["Our DFT code, r²SCAN single point with density of states (4 atoms, 605 k-points, 3,528-point k-mesh for the density of states): 31 s on 4 vCPUs (AMD EPYC)."]}}